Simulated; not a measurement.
{"formula": "KVO2(SO4)", "space_group": "P2_12_12_1", "property": "band gap", "method": {"name": "HSE06, without phonons or spin–orbit coupling, but for the values that name the coupling", "program": "dft", "known_error": "In our tests on 25 oxides of early transition metals to which it gave 2 to 4 eV, HSE06 missed the measured gap, mostly an edge of absorption, by 0.4 eV on average, and was usually too wide."}, "notes": ["Coordinates of k are in the reciprocal axes of the conventional cell."], "values": {"band_gap_eV": 3.27, "gap_type": "direct", "valence_top_at": "Γ", "conduction_bottom_at": "Γ", "least_direct_gap_eV": 3.27, "band_gap_with_spin_orbit_eV": 3.27}, "structure": {"cell": {"a": 5.437, "b": 8.322, "c": 11.09}, "sites": [["K", "4a", 0.0286, 0.1911, 0.1388], ["V", "4a", 0.034, 0.6545, 0.9382], ["S", "4a", 0.0343, 0.0509, 0.7892], ["O", "4a", 0.0103, 0.9897, 0.4935], ["O", "4a", 0.0124, 0.1484, 0.8964], ["O", "4a", 0.1138, 0.8869, 0.8105], ["O", "4a", 0.1639, 0.2895, 0.49], ["O", "4a", 0.2, 0.5576, 0.7852], ["O", "4a", 0.2111, 0.1268, 0.6984]], "relaxed_in": "r²SCAN", "starting_structure": "a calculated one from the Materials Project"}, "ground_state": {"method": "r²SCAN", "program": "dft", "energy_above_hull_meV_per_atom": 0, "band_gap_eV": 2.04, "magnetic_order": "none"}, "notes_on_the_results": {"notes": ["The conduction bands are as low at the zone-boundary point k = (0, 0.5, 0.5), to within 0.01 eV.", "Spin–orbit coupling doesn't change the gap in r²SCAN on this structure, and so is taken not to change HSE06's."]}, "run_times": {"this_property": ["HSE06 single point with band energies (36 atoms, 30 k-points, bands at 6 k-points): 65 s on 32 vCPUs (AMD EPYC).", "r²SCAN+SOC single point with band energies (36 atoms, 24 k-points, with a search for the band edges over many further k-points): 3.0 min on 16 vCPUs (AMD EPYC).", "Together these used 82 vCPU-minutes.", "Of these, the runs added for a study of the band edges with spin–orbit coupling (methods run: r²SCAN+SOC) used 48 vCPU-minutes.", "A calculation may also rest on runs that weren't added for it."]}}